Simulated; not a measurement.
{"formula": "Na2La2Ti3O10", "space_group": "I4/mmm", "property": "refractive index and optical absorption", "method": {"name": "r²SCAN by independent particles, moved to HSE06's gap, without excitons, local fields, phonons or spin–orbit coupling", "program": "dft", "known_error": "In our tests on 54 crystals with direct gaps over 1.2 eV, it missed the refractive index measured below the gap by 3% on average, while Abbe numbers were about a quarter too high, and absorption near the edge was often only half the measured."}, "notes": ["r²SCAN misplaces the f levels of La, so the transitions from or to them are unreliable.", "The onsets share the error of HSE06's gap. In our tests on 25 oxides of early transition metals to which it gave 2 to 4 eV, HSE06 missed the measured gap, mostly an edge of absorption, by 0.4 eV on average, and was usually too wide.", "The remaining notes are on the crystal's structure and ground state.", "The gap in r²SCAN is typically 20 to 30% too narrow, by our tests."], "structure": {"cell": {"a": 3.843, "c": 28.59}, "sites": [["Na", "4e", 0, 0, 0.2886], ["La", "4e", 0, 0, 0.4246], ["Ti", "2a", 0, 0, 0], ["Ti", "4e", 0, 0, 0.1485], ["O", "4c", 0, 0.5, 0], ["O", "4e", 0, 0, 0.0674], ["O", "4e", 0, 0, 0.2092], ["O", "8g", 0, 0.5, 0.134]], "relaxed_in": "r²SCAN", "starting_structure": "a measured one from the Crystallography Open Database"}, "values": {"refractive_index_at_long_wavelengths": 2.1, "electronic_permittivity": 4.42, "refractive_index_at_589_nm": 2.16, "refractive_index_at_589_nm_by_polarisation": {"across c": 2.15, "along c": 2.18}, "birefringence_at_long_wavelengths": 0.039, "birefringence_at_589_nm": 0.036, "abbe_number": 27, "onset_of_direct_absorption_at_1_per_μm_eV": 4.28, "onset_above_band_gap_eV": 0.62, "onset_of_direct_absorption_at_10_per_μm_eV": 4.78, "direct_absorption_at_589_nm_per_μm": 0, "efficiency_of_an_ideal_solar_cell_0.5_μm_thick_by_direct_absorption_percent": 0.1}, "ground_state": {"method": "r²SCAN", "program": "dft", "energy_above_hull_meV_per_atom": 6, "magnetic_order": "none"}, "notes_on_the_results": {"notes": ["Every transition is moved up by 1.09 eV, which makes the least direct gap 3.82 eV, as in HSE06. The band gap in HSE06 is 3.66 eV, and without phonons nothing is absorbed between the two.", "The transition across r²SCAN's least direct gap, at Γ, is weak: its Kane energy 2|p|²/m is 0.21 eV, as a mean over polarisations (0.31 across c and 0.00 along c). That is summed over the 3 transitions within about 0.03 eV of the lowest. The first transition at that point whose mean Kane energy is 1 eV or more lies 0.57 eV higher.", "Direct absorption that is under 1 per μm, but can still matter in a thick piece, begins at the least direct gap of 3.82 eV.", "Some polarisation reaches 1 per μm at 4.26 eV, and at 4.77 eV all of them do, a spread of 0.51 eV. By axis, it is first reached at 4.26 eV across c and 4.77 eV along c.", "Up to 11 eV, the mean ε₂, smoothed, has peaks of 6.4 at 6.5 eV, 5.8 at 8.0 eV and 6.0 at 9.3 eV."]}, "run_times": {"this_property": ["HSE06 single point with band energies (17 atoms, 49 k-points, bands at 5 k-points): 25 s on 16 vCPUs (AMD EPYC).", "r²SCAN single point with independent-particle optics, 2 runs (17 atoms, 81 k-points): 14 s (1 k-point for the optics, 66 empty bands) and 2.7 min (87 empty bands) on 4 vCPUs (AMD EPYC).", "Together these used 18 vCPU-minutes."]}}